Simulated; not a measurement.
{"formula": "Sr4CoIr3O12", "space_group": "P-1", "property": "magnetic ground state among collinear orders", "method": {"name": "r²SCAN+U (U = 2.3 eV on Co)", "program": "dft", "known_error": "On oxides and halides with a U in our tests, it told rightly whether a magnet has a net moment or is an antiferromagnet in 158 of 184, missed measured ordered moments by 0.3 μB on average, and gave an order to 10 of 11 that really have none. Its competing phases and elements may have used one too. Put on one zero, their energies agreed within 0.13 meV per atom in nine of ten, but about one magnetic run in fifty ended in another state."}, "notes": ["The moments are spins alone, and a site's is that within a sphere whose radius is about 0.4 of its atom's shortest bond. That holds only a third to three quarters of a 4d or 5d ion's spin.", "A label such as Ir1 counts that element's sites, in the structure's order.", "The values with spin–orbit coupling rest on a further run, with no atom moved and the spins started along c. All the others leave it out.", "The magnetic orders were compared without spin–orbit coupling, which is strong on Ir, and can change which is lowest."], "caution": "Some of these results are doubtful; see the notes after them.", "structure": {"cell": {"a": 5.619, "b": 5.569, "c": 7.846, "alpha": 90.8, "beta": 90.16, "gamma": 89.98}, "sites": [["Sr", "2i", 0.0046, 0.5205, 0.2405], ["Sr", "2i", 0.5043, 0.0166, 0.2399], ["Co", "1a", 0, 0, 0], ["Ir", "1b", 0, 0, 0.5], ["Ir", "1e", 0.5, 0.5, 0], ["Ir", "1h", 0.5, 0.5, 0.5], ["O", "2i", 0.0452, 0.0043, 0.7425], ["O", "2i", 0.1932, 0.3051, 0.4764], ["O", "2i", 0.2485, 0.2639, 0.0232], ["O", "2i", 0.2662, 0.7533, 0.0257], ["O", "2i", 0.3039, 0.8071, 0.4722], ["O", "2i", 0.4403, 0.507, 0.7514]], "relaxed_in": "r²SCAN+U (U = 2.3 eV on Co)", "starting_structure": "a calculated one from the Materials Project"}, "values": {"magnetic_order": "ferromagnetic", "kind_of_order_is_decided_in_this_method": true, "net_moment_μB_per_formula_unit": 8.0, "magnetisation_T": 0.38, "site_moments_μB": {"Co": 2.66, "Ir1": 0.75, "Ir2": 0.93, "Ir3": 0.42, "O1": 0.26, "O2": 0.09, "O3": 0.2, "O4": 0.21, "O5": 0.08, "O6": 0.15}, "spin_polarisation_at_fermi_level_percent": -95, "whole_band_gap_of_the_insulating_spin_eV": 1.18, "with_spin_orbit": {"sizes_of_spin_moments_μB": {"Co": 2.66, "Ir": {"from": 0.24, "to": 0.82}, "O": {"from": 0.06, "to": 0.24}}, "net_spin_moment_μB_per_formula_unit": 7.09}, "without_it_on_the_same_k_points": {"sizes_of_spin_moments_μB": {"Co": 2.67, "Ir": {"from": 0.42, "to": 0.93}, "O": {"from": 0.08, "to": 0.26}}, "net_spin_moment_μB_per_formula_unit": 7.99}, "list_of_orders": [{"order": "parallel spins", "energy_meV_per_magnetic_atom": 0}, {"order": "spins opposed in half of the Co–Ir1 pairs at 3.92 Å, half of the Ir2–Ir3 pairs at 3.92 Å, none of the Co–Ir2 pairs at 3.96 Å and none of the Co–Co pairs at 5.57 Å", "energy_meV_per_magnetic_atom": 13.1}, {"order": "spins opposed in none of the Co–Ir1 pairs at 3.92 Å, none of the Ir2–Ir3 pairs at 3.92 Å, half of the Co–Ir2 pairs at 3.96 Å and all of the Co–Co pairs at 5.57 Å", "energy_meV_per_magnetic_atom": 14.3}]}, "ground_state": {"method": "r²SCAN+U", "program": "dft", "energy_above_hull_meV_per_atom": 22}, "notes_on_the_results": {"notes": ["By their coarse meshes of k-points, the list's energies can be several meV off.", "The polarisation is averaged over about 0.1 eV, and is negative since it favours the minority spin.", "The pairs that O bridges at over 140° are Co–O–Ir at 3.92 Å (165°) and 3.96 Å (168 to 169°); and Ir–O–Ir at 3.92 Å (160°) and 3.96 Å (152 to 153°).", "This is the lowest state found from 36 collinear starts. The list's distances and energies, per Co or Ir atom, are from rougher runs with fewer k-points, on the structure relaxed from parallel spins. With the two compared states relaxed and with the full k-points, the best other state lies 9.0 meV per Co or Ir atom higher. The list leaves out further states, from +14.4 up.", "The electrons with a U may settle in several states, and this is the lowest that a search found in this cell.", "It is a half-metal, with its gap in the majority spin. The polarisation's average reaches an edge of that gap, so the polarisation isn't a half-metal's 100% in the other spin, and the crystal may only be near one.", "The crystal comes out as a metal with its U, which suits insulators: a U favours moments, and an order of charges or orbitals that would open a gap can be missed.", "Spin–orbit coupling takes the ground state's density of states at the Fermi level from 0.15 to 0.37 per eV per atom."]}}